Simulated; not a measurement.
{"formula": "FrLiPbO3", "space_group": "P2_1/m", "property": "electric field gradients and quadrupole couplings", "method": {"name": "r²SCAN", "program": "dft", "known_error": "In our tests on 74 crystals, 83 quadrupole couplings of various elements lay typically 10% from the measured ones, and within 25% four times in five, though small ones can be far off."}, "notes": ["The gradients are for atoms at rest. Vzz is the tensor's principal value of largest size. A coupling is the size of eQVzz/h, for the isotope's tabulated quadrupole moment Q (Stone, IAEA, INDC(NDS)-0833, 2021). A site's number counts its element's sites in the structure's order.", "Spin–orbit coupling is left out, which can move the gradients at and beside Pb. In our tests it moved some heavy elements' by next to nothing, and Bi's in Bi₂Se₃ by over half.", "We haven't compared a gradient at Fr and Pb with measurement, so the known error doesn't cover it.", "The remaining notes are on the crystal's structure and ground state.", "Nearly all the compounds of Fr from which the hull is built are copies of like elements' compounds, so a missing competing phase is likelier than usual.", "The gap in r²SCAN is typically 20 to 30% too narrow, by our tests."], "caution": "Some of these results are doubtful; see the notes after them.", "values": {"sites": {"Fr": {"Vzz_1e21_V_per_m2": -25.3, "asymmetry": 0.09}, "Li": {"Vzz_1e21_V_per_m2": -0.114, "asymmetry": 0.92, "Vzz_axis": "along b", "isotope": "7Li", "quadrupole_coupling_size_MHz": 0.111, "highest_NQR_line_MHz": 0.063}, "Pb": {"Vzz_1e21_V_per_m2": 30.0, "asymmetry": 0.96}, "O1": {"Vzz_1e21_V_per_m2": 8.55, "asymmetry": 0.92, "isotope": "17O", "quadrupole_coupling_size_MHz": 5.29, "highest_NQR_line_MHz": 1.42}, "O2": {"Vzz_1e21_V_per_m2": -6.24, "asymmetry": 0.81, "isotope": "17O", "quadrupole_coupling_size_MHz": 3.86, "highest_NQR_line_MHz": 1.05}, "O3": {"Vzz_1e21_V_per_m2": 11.8, "asymmetry": 0.09, "isotope": "17O", "quadrupole_coupling_size_MHz": 7.31, "highest_NQR_line_MHz": 2.19}}}, "structure": {"cell": {"a": 7.892, "b": 3.549, "c": 8.249, "beta": 113.99}, "sites": [["Fr", "2e", 0.2311, 0.25, 0.2711], ["Li", "2e", 0.0789, 0.25, 0.5948], ["Pb", "2e", 0.6851, 0.25, 0.1469], ["O", "2e", 0.1443, 0.25, 0.8553], ["O", "2e", 0.5154, 0.25, 0.865], ["O", "2e", 0.8247, 0.25, 0.4239]], "relaxed_in": "r²SCAN", "starting_structure": "a guess, made by putting other elements into another crystal's structure, with its cell estimated from like compounds, by learned potentials and a fit to DFT's volumes"}, "ground_state": {"method": "r²SCAN", "program": "dft", "energy_above_hull_meV_per_atom": 12, "magnetic_order": "none"}, "notes_on_the_results": {"notes": ["Where the asymmetry is near 1, Vzz's sign and axis say little."]}, "run_times": {"this_property": ["r²SCAN single point with electric field gradients (12 atoms, 168 k-points): 20 s on 4 vCPUs (Intel Xeon)."]}}